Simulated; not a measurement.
{"formula": "Ba2Mg3F10", "space_group": "C2/m", "property": "lattice thermal conductivity", "of": {"temperature_K": 600}, "method": {"name": "the phonons' Boltzmann equation with three-phonon, four-phonon and isotope scattering, and wave-like tunnelling between branches, on forces from r²SCAN", "program": "The DFT code, phono3py 4.13 and FourPhonon 1.3, with our own scripts for the force constants", "known_error": "In our tests near 300 K, some in PBEsol, crystals that were too anharmonic for this method or had imaginary modes came out at 0.3 to 4 times the measured value."}, "notes": ["The crystal is taken as perfectly ordered, and any mixing of its elements on one kind of site, as in a solid solution, would usually lower the conductivity, and greatly if their masses differ widely.", "An element's sites are numbered in the order in which the structure lists them.", "Wavevectors q are in the reciprocal axes of the conventional cell.", "The remaining notes are on the crystal's structure and ground state.", "The gap of a halide in r²SCAN is typically 25 to 35% too narrow, by our tests."], "caution": "Some of these results are doubtful; see the notes after them.", "values": {"conductivity_W_per_m_K": null}, "structure": {"cell": {"a": 18.487, "b": 5.931, "c": 7.783, "beta": 112}, "sites": [["Ba", "4i", 0.1143, 0, 0.7203], ["Ba", "4i", 0.2172, 0, 0.3154], ["Mg", "4g", 0, 0.2465, 0], ["Mg", "4i", 0.3227, 0, 0.984], ["Mg", "4i", 0.4262, 0, 0.5456], ["F", "4e", 0.25, 0.25, 0], ["F", "4h", 0, 0.2805, 0.5], ["F", "4i", 0.0168, 0, 0.1801], ["F", "4i", 0.2634, 0, 0.7195], ["F", "4i", 0.3664, 0, 0.2566], ["F", "4i", 0.4781, 0, 0.8179], ["F", "8j", 0.1107, 0.2473, 0.0263], ["F", "8j", 0.148, 0.262, 0.4736]], "relaxed_in": "r²SCAN", "starting_structure": "a calculated one from the Materials Project"}, "ground_state": {"method": "r²SCAN", "program": "dft", "energy_above_hull_meV_per_atom": 0, "magnetic_order": "none"}, "notes_on_the_results": {"notes": ["The conductivity isn't settled, since at 600 K the calculated widths of its phonons are on average 10.0% of their frequencies, and we trust this perturbation theory only up to 8%. Without four-phonon scattering, whose calculated rates are unsure once they are so high, the mean width would be 6.5%. The fitted force constants give no imaginary phonon.", "The solution itself came to 1.22 W/(m K), as a mean over directions. That and the figures below may be far off, and count as no values. In our tests, crystals that were too anharmonic mostly came out at 0.4 to 0.9 times their measured conductivities, but CuI at 4 times. The force constants were fitted to the forces in 70 randomly displaced supercells, with Born charges found by perturbation theory with r²SCAN.", "By direction, the solution came to 1.28 W/(m K) along a, 1.31 along b and 1.08 along c.", "The heat capacity is 3.01 MJ/(m³ K). In displacements as large as classical thermal motion's, the cubic forces are 27% of the harmonic ones. The strongest bonds set that figure, which says little of a loosely held atom. Over all the modes, most of which carry little heat, the phonons' widths are on average 10.0% of their frequencies, and would be 6.5% without four-phonon scattering. Four-phonon collisions make 28% of the scattering of those that carry the heat.", "Half of the heat is carried by phonons below 46 cm⁻¹, and nine tenths below 328, in a spectrum that reaches 569. Half is carried by free paths of over 3.0 nm, in modes that hold 0.54% of the heat capacity. Half is carried by phonons that are faster than 2.3 km/s, and half by those that live longer than 1.4 ps. These medians follow whichever modes still carry the heat, so more scattering can raise them.", "By frequency, in steps of 50 cm⁻¹ from zero, the shares of the heat are 52, 13, 6, 6, 5, 5, 5, 2 and 2%, with 4% above 450. By branch, counted from the lowest at each wavevector, the first 6 carry 20, 22, 17, 2, 1 and 1%, and the other 84 together 37%.", "These are the 8 modes with the largest shares of the heat on this mesh of 210 wavevectors, each with its number of equivalent wavevectors, its frequency, speed and lifetime, and their joint share: branch 3 at q = (1/3, 0, 0), ×2, 35 cm⁻¹, 5.2 km/s, 8.7 ps, 7.8%; branch 2 at q = (1/3, 0, 0), ×2, 20 cm⁻¹, 3.1 km/s, 11 ps, 3.6%; branch 3 at q = (1/3, 0, −1/5), ×2, 45 cm⁻¹, 4.7 km/s, 2.8 ps, 3.0%; branch 2 at q = (0, 1/7, 0), ×2, 26 cm⁻¹, 3.2 km/s, 6.1 ps, 2.9%; branch 3 at q = (0, 0, 1/5), ×2, 42 cm⁻¹, 4.3 km/s, 3.1 ps, 2.7%; branch 1 at q = (1/3, 1/7, 0), ×4, 29 cm⁻¹, 2.7 km/s, 4.5 ps, 2.5%; branch 1 at q = (0, 0, 1/5), ×2, 25 cm⁻¹, 2.8 km/s, 6.9 ps, 2.5%; branch 2 at q = (0, 0, 1/5), ×2, 29 cm⁻¹, 3.0 km/s, 5.4 ps, 2.3%. The modes nearest Γ also stand for the longer waves that the mesh misses, so their shares, and those of the lowest frequencies, depend on the mesh. The four-phonon rates are sampled at random, so the lifetime and share of a mode that is scattered mostly that way can be far off.", "It would be 18% higher without four-phonon scattering, the same with one isotope of each element, and the same by relaxation times, which treat every collision as resisting the flow. Tunnelling between modes gives 66% of it, or 0.80 W/(m K), which is left out of the shares of the heat above. Our own correction for the longest sound waves, which phono3py's mesh samples poorly, gives 6% of the conductivity. In grains of 100 nm, whose walls scatter every phonon, it is 1.19 W/(m K), or 98% as much. Of the heat in those grains, tunnelling aside, half is carried below 53 cm⁻¹ and nine tenths below 338, and the lowest three branches carry 55%. With the bulk crystal's tunnelling, the conductivity within such a grain is 1.22 W/(m K) along a, 1.28 along b and 1.05 along c. Tunnelling isn't calculated again for the mean values without four-phonon scattering, with one isotope of each element and in grains, but is held at 0.80 W/(m K).", "By the fitted force constants, the lowest optical mode at Γ is 53 cm⁻¹, with 61% of its kinetic energy on F (26% on F4 and 12% on F1) and 38% on Ba (26% on Ba2 and 12% on Ba1); and the lowest mode of the waves that double the cell, at the zone-boundary point q = (1, 0, 0), is 34 cm⁻¹, with 65% of its kinetic energy on F (21% on F4 and 15% on F5) and 34% on Ba (24% on Ba2). Under 40 cm⁻¹ the fit can be off by tens of cm⁻¹, and can hide a weak instability.", "At 600 K its phonons are strongly damped. Heat then also shifts their frequencies, which is left out, and can change the value by a third or more.", "A separate calculation of its harmonic spectrum, by frozen waves, found no imaginary mode at its own wavevectors."]}, "run_times": {"this_property": ["Drawing of randomly displaced supercells: 5 s on 4 vCPUs (AMD EPYC).", "r²SCAN single point, 62 runs: from 7 s (90 atoms, 4 k-points) to 39 s (150 atoms, 6 k-points) on 16 vCPUs, summing to 16 min.", "r²SCAN single point, 7 runs (150 atoms, 4 k-points): 3 to 4 s each on one H100 GPU, summing to 22 s.", "r²SCAN single point, 5 runs: from 25 s (90 atoms, 4 k-points) to 3.8 min (120 atoms, 4 k-points) on 4 vCPUs, summing to 7.8 min.", "r²SCAN DFPT permittivity and Born charges with their ground state (30 atoms, 24 k-points, further k-points of its own for the field's response): 4 s on one H100 GPU.", "phono3py and FourPhonon, phonon Boltzmann transport with three-phonon scattering and randomly sampled four-phonon processes, after a fit of force constants to given forces (30 atoms, 210 three-phonon q-points): 10 min on 16 vCPUs (Intel Xeon).", "Together these used 7.5 vCPU-hours and 25 s of an H100."]}}